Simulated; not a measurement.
{"material": "amorphous Sb₂₉Ge₂₂Te₄₉", "family": "selector and phase-change alloys", "design": {"base": "Te", "second": "Sb", "second_percent": 29, "third": "Ge", "third_percent": 22, "fourth": null, "fourth_percent": 0}, "nominal_atomic_percent": {"Ge": 22.0, "Sb": 29.0, "Te": 49.0}, "method": "A learned potential (a NEP) cooled 6 melts of about 100 atoms (starting temperature 1200 K) at 0.7 to 2.1 K/ps, under 0.3 GPa, and another, PET-MAD, annealed them. r²SCAN+rVV10 then relaxed each glass's atoms and volume at 0 K. The melts were cooled under a load, which was chosen to bring six trial glasses near their measured densities. So fast a quench leaves more disorder than a real glass has, and the composition may really crystallise or unmix. The cells were relaxed in r²SCAN+rVV10 at one k-point, without spin, first by VASP and then more tightly by our DFT code, which moved a cell's atoms by up to 0.26 Å. The density, the neighbours, the spectrum and HSE06's levels are our DFT code's, of the cells as it left them. The moduli, the formation energy and any dielectric constant are VASP's, of the cells as VASP had left them. A cell counts as relaxed if no force is over 0.15 eV/Å. A learned potential proposes how the ions follow a strain or a field, and directions in which it slides are pinned. That can leave one cell's modulus a fifth too high. The moduli are Voigt's averages, an upper bound. Neighbours are counted within 0.4 Å of the sum of their covalent radii but not across four-membered rings, and their means are over the atoms. The mean bond length averages each kind of bond's median. The formation energy is from the elements' crystals and molecules, whose runs had their own cutoff and k-meshes, with no correction. The electrons' responses are plain r²SCAN's. The spectrum is our DFT code's, of independent electrons on a 2×2×2 mesh, with the empty bands raised by HSE06's shift. Tauc's line is fitted where α is 100,000 to 400,000 per cm. The index is at 1550 nm, from that spectrum alone. The index leaves out the defects' absorption, below the Tauc gap or under 0.25 eV in r²SCAN. A nearly gapless cell's index can be a fifth from the others'. In plain r²SCAN the mean gap of the cells is 0.40 eV at Γ, but 0.21 eV on the spectrum's mesh, so a gap at Γ can overstate a cell's band gap.", "check_against_measurements": {"summary": "Against measurements on chalcogenide films and glasses, this method's mean error, and its root-mean-square error in a change, were: density 3% low and 4% (32 cases, and 1 with no value); Young's modulus 14% low and 20% (32 cases); index 7% high and 11% (18 cases); dielectric constant κ 4% high and 24% (8 cases, and 2 with no value); Tauc gap 22% low and 29% (27 cases). Over amorphous materials of all sorts, they were 1% high and 2% for 50 bond lengths, and 1% high and 13% for 53 coordination numbers. Between like materials the Tauc gap did no better than predicting no change. There were too few cases to judge dielectric constant κ. No formation energy or thermal conductivity was compared. The check didn't have our DFT code's relaxation, spectra and levels, so the errors with those are untested.", "properties": {"density": {"bar": "met", "least_change_taken_as_resolved": "10%"}, "Young's modulus": {"bar": "missed, with an error in a change of 20%, against a bar of 13% and 44% for predicting no change", "least_change_taken_as_resolved": "22%"}, "refractive index": {"bar": "missed, with an error in a change of 11%, against a bar of 3.5% and 22% for predicting no change", "least_change_taken_as_resolved": "13%"}, "mean bond length": {"bar": "missed, with an error in a change of 2.7% among films, against a bar of 2% and 22% for predicting no change", "least_change_taken_as_resolved": "4%"}, "mean coordination number": {"bar": "missed, with an error in a change of 13% (15% among films), against a bar of 10% and 69% for predicting no change", "least_change_taken_as_resolved": "17%"}}, "failed": {"Tauc gap, between like materials": "an error in a change of 29%, against a bar of 9% and 24% for predicting no change"}}, "density_g_per_cm3": {"mean": 5.782, "standard_error": 0.029, "cells": 6}, "youngs_modulus_gpa": null, "refractive_index": {"mean": 5.146, "standard_error": 0.124, "cells": 6}, "tauc_gap_ev": {"mean": 0.473, "standard_error": 0.049, "cells": 6}, "mean_coordination": {"mean": 2.857, "standard_error": 0.012, "cells": 6}, "mean_bond_length_angstrom": {"mean": 2.796, "standard_error": 0.007, "cells": 6}, "formation_energy_ev_per_atom": {"mean": 0.042, "standard_error": 0.003, "cells": 6}, "reuss_lower_bound_on_youngs_modulus_gpa": null, "neighbours": {"Ge": {"Ge": {"number": 0.545, "median_distance_angstrom": 2.53}, "Sb": {"number": 0.47, "median_distance_angstrom": 2.713}, "Te": {"number": 2.523, "median_distance_angstrom": 2.715}}, "Sb": {"Ge": {"number": 0.356, "median_distance_angstrom": 2.713}, "Sb": {"number": 0.805, "median_distance_angstrom": 2.93}, "Te": {"number": 2.04, "median_distance_angstrom": 2.885}}, "Te": {"Ge": {"number": 1.133, "median_distance_angstrom": 2.715}, "Sb": {"number": 1.207, "median_distance_angstrom": 2.885}}}, "spectrum": {"note": "Near and below the gap it includes the defect states that so fast a quench leaves. There one cell's transition can dominate, and so coarse a mesh can exaggerate it. Points that those lowest transitions dominate are left out.", "photon_energy_ev": [1.0, 1.5, 2.0, 2.5, 3.0, 3.5], "epsilon_2": [11.676, 17.637, 20.757, 21.657, 19.975, 16.823]}, "each_cells_hse06_gap_between_levels_at_gamma_ev": [0.454, 0.81, 0.449, 0.418, 0.782, 0.605], "hse06_shift_of_the_spectrum_ev": 0.233, "each_cells_refractive_index": [4.963, 5.213, 5.785, 4.934, 4.942, 5.113], "notes_on_the_results": {"why_null": "Values of youngs_modulus_gpa and reuss_lower_bound_on_youngs_modulus_gpa that aren't known to be sound are left out.", "remarks": ["2 of the 6 melts showed Bragg peaks at first, and ended amorphous only when cooled again, faster.", "Cell 1 gave no response to a field. As VASP had left it, its gap in r²SCAN is under 0.25 eV, which is too narrow for a finite field.", "Cell 3 gave no response to a field. As VASP had left it, its gap in r²SCAN is under 0.25 eV, which is too narrow for a finite field.", "Cell 4 gave no response to a field. As VASP had left it, its gap in r²SCAN is under 0.25 eV, which is too narrow for a finite field.", "HSE06's highest filled and lowest empty levels at Γ may be a defect's.", "HSE06's shift is how much further apart it puts the six levels on each side of the gap, on average, than r²SCAN does.", "Tauc's line is fitted to the cells' mean r²SCAN spectrum of independent electrons, raised by HSE06's shift, where α is 100,000 to 400,000 cm⁻¹.", "The cells that have a spectrum have a mean density of 5.782 g/cm³.", "These cells' mean spectrum absorbs at the index's wavelength (α is about 70,000 cm⁻¹), so that figure is the real part."]}, "run_times": ["melt and quench on a learned NEP in LAMMPS, and an anneal on PET-MAD-S 1.6, 6 runs (98 to 102 atoms): 733 to 1,101 s each on 4 vCPUs (Intel Xeon).", "r²SCAN+rVV10 relaxation in our DFT code, 6 runs (98 to 102 atoms): 64 to 109 s each on 8 vCPUs (AMD EPYC).", "r²SCAN optical spectrum and HSE06 levels in our DFT code, 6 runs (98 to 102 atoms): 116 to 382 s each on 16 vCPUs (AMD EPYC, Intel Xeon)."]}